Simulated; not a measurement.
{"formula": "C20H15BrN2OS", "space_group": "P-1", "property": "Bader charges", "method": {"name": "r²SCAN+rVV10, with Bader's analysis of the density", "program": "our DFT code", "known_error": "In our tests on over 100 crystals, our DFT code's and VASP's mean charges of an element differed by 0.01 e in the median, and by about 0.3 e at most, in perchlorates, where our DFT code's match a calculation with all the electrons."}, "notes": ["Sites are numbered by element in the order of the structure's list, and are given only where an element's atoms differ by 0.05 e or more.", "A Bader charge is not an oxidation state: in a salt it's usually smaller, and in an alloy it also counts how the atoms share the space.", "Our own script averages the atoms' charges, and gives any maximum of the density on a bond between two like atoms of a non-metal or metalloid to those atoms.", "The remaining notes are on the crystal's structure and ground state.", "In a crystal of molecules, the gap in r²SCAN+rVV10 was typically 35 to 45% narrower than by G₀W₀ in our tests."], "structure": {"cell": {"a": 6.668, "b": 9.818, "c": 13.128, "alpha": 90.18, "beta": 80.49, "gamma": 90.7}, "sites": [["C", "2i", 0.0171, 0.4164, 0.143], ["C", "2i", 0.0409, 0.7193, 0.8634], ["C", "2i", 0.0736, 0.1737, 0.4926], ["C", "2i", 0.0825, 0.1742, 0.2804], ["C", "2i", 0.1024, 0.8402, 0.6533], ["C", "2i", 0.1063, 0.8397, 0.5473], ["C", "2i", 0.1102, 0.4822, 0.8815], ["C", "2i", 0.1842, 0.8951, 0.2121], ["C", "2i", 0.2049, 0.0989, 0.1027], ["C", "2i", 0.2232, 0.7556, 0.895], ["C", "2i", 0.2205, 0.6687, 0.2888], ["C", "2i", 0.2576, 0.1894, 0.4261], ["C", "2i", 0.2629, 0.1906, 0.3197], ["C", "2i", 0.2956, 0.5169, 0.9103], ["C", "2i", 0.3106, 0.7928, 0.2536], ["C", "2i", 0.3511, 0.6532, 0.9179], ["C", "2i", 0.3299, 0.5706, 0.331], ["C", "2i", 0.3769, 0.2774, 0.6934], ["C", "2i", 0.4681, 0.4011, 0.6617], ["C", "2i", 0.4877, 0.1804, 0.7361], ["H", "2i", 0.0694, 0.1696, 0.5753], ["H", "2i", 0.0651, 0.3758, 0.8795], ["H", "2i", 0.0634, 0.648, 0.282], ["H", "2i", 0.1616, 0.4414, 0.1665], ["H", "2i", 0.2409, 0.8528, 0.6855], ["H", "2i", 0.2497, 0.8522, 0.4953], ["H", "2i", 0.2204, 0.2555, 0.6876], ["H", "2i", 0.262, 0.8627, 0.9019], ["H", "2i", 0.26, 0.474, 0.3572], ["H", "2i", 0.3975, 0.2034, 0.457], ["H", "2i", 0.3953, 0.4368, 0.9277], ["H", "2i", 0.4051, 0.2062, 0.2672], ["H", "2i", 0.4255, 0.9559, 0.1002], ["H", "2i", 0.4145, 0.084, 0.7604], ["H", "2i", 0.4942, 0.6809, 0.9419], ["O", "2i", -0.0001, 0.8986, 0.2372], ["N", "2i", 0.0839, 0.1774, 0.171], ["N", "2i", 0.2913, 0.9878, 0.1431], ["S", "2i", 0.2562, 0.1333, 0.9763], ["Br", "2i", 0.3092, 0.536, 0.6115]], "relaxed_in": "r²SCAN+rVV10", "starting_structure": "a measured one from the Crystallography Open Database"}, "values": {"mean_charges_e": {"C": 0.12, "H": 0.1, "O": -1.21, "N": -1.3, "S": 0.03, "Br": -0.07}, "charges_of_unlike_sites_e": {"C1": -0.01, "C2": 0.32, "C3": -0.03, "C4": 0.33, "C5": 0.0, "C6": -0.03, "C7": -0.02, "C8": 1.47, "C9": 0.7, "C10": -0.03, "C11": -0.02, "C12": -0.03, "C13": -0.03, "C14": -0.03, "C15": -0.03, "C16": -0.05, "C17": 0.01, "C18": 0.02, "C19": -0.12, "C20": -0.03, "H1": 0.07, "H2": 0.07, "H3": 0.08, "H4": 0.06, "H5": 0.06, "H6": 0.05, "H7": 0.11, "H8": 0.08, "H9": 0.09, "H10": 0.05, "H11": 0.06, "H12": 0.06, "H13": 0.47, "H14": 0.08, "H15": 0.06}, "mean_basin_volumes_Å3": {"C": 10.6, "H": 6.4, "O": 17.0, "N": 11.9, "S": 30.2, "Br": 34.9}}, "ground_state": {"method": "r²SCAN+rVV10", "program": "our DFT code", "energy_above_hull_meV_per_atom": 240, "magnetic_order": "none"}, "notes_on_the_results": {"notes": ["The basins leave out 2% of the cell, where the density is under 0.001 electrons per bohr³.", "The remaining notes are on the crystal's structure and ground state.", "Its volume ends 5% smaller than in the measured structure from which it began. The calculation leaves out thermal and zero-point expansion."]}, "run_times": {"this_property": ["Our DFT code, r²SCAN+rVV10 single point with Bader charges (80 atoms, 48 k-points): 92 s on 16 vCPUs (Intel Xeon)."]}}